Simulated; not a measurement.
{"formula": "Ca3Sc2Ge3O12", "space_group": "Ia-3d", "property": "Bader charges", "method": {"name": "r²SCAN, with Bader's analysis of the density", "program": "our DFT code", "known_error": "In our tests on over 100 crystals, our DFT code's and VASP's mean charges of an element differed by 0.01 e in the median, and by about 0.3 e at most, in perchlorates, where our DFT code's match a calculation with all the electrons."}, "notes": ["A Bader charge is not an oxidation state: in a salt it's usually smaller, and in an alloy it also counts how the atoms share the space.", "Our own script averages the atoms' charges, and gives any maximum of the density on a bond between two like atoms of a non-metal or metalloid to those atoms.", "The remaining notes are on the crystal's structure and ground state.", "The gap in r²SCAN is typically 20 to 30% too narrow, by our tests."], "structure": {"cell": {"a": 12.511}, "sites": [["Ca", "24c", 0.125, 0, 0.25], ["Sc", "16a", 0, 0, 0], ["Ge", "24d", 0.375, 0, 0.25], ["O", "96h", 0.0349, 0.0528, 0.6552]], "relaxed_in": "r²SCAN", "starting_structure": "a measured one from the Crystallography Open Database"}, "values": {"mean_charges_e": {"Ca": 1.63, "Sc": 2.14, "Ge": 2.44, "O": -1.37}, "mean_basin_volumes_Å3": {"Ca": 11.5, "Sc": 8.2, "Ge": 7.9, "O": 14.2}}, "ground_state": {"method": "r²SCAN", "program": "our DFT code", "energy_above_hull_meV_per_atom": 0, "magnetic_order": "none"}, "run_times": {"this_property": ["Our DFT code, r²SCAN single point with Bader charges (80 atoms, 4×4×4 k-mesh): 38 s on 16 vCPUs (AMD EPYC)."]}}